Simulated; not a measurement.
{"material": "HfO2 with Lu on 6.25% of the cation sites and compensating vacancies on 1.56% of the O sites, as a (001) film at 0% biaxial strain", "wanted": "its permittivity, stiffness and piezoelectric constants", "series": ["HfO2 with 2 X on cation sites and 1 anion vacancy, in a cell of 32 formula units, as a (001) film at 0% strain: the element X changes", "Fluorite oxides with 2 Lu on cation sites and 1 anion vacancy, in a cell of 32 formula units, as a (001) film at 0% strain: the host changes", "HfO2 with 2 Lu on cation sites and 1 anion vacancy, in a cell of 32 formula units, as a (001) film: the strain changes"], "method": "Plane-wave PAW DFT in our DFT code, at 0 K, in a neutral periodic cell of 32 formula units, Hf30Lu2O63, with a smooth cutoff centred at 570 eV (510 in HSE06). Structures were searched with the learned potential PET-MAD, and relaxed on the forces of r²SCAN+rVV10. The cations are in one fixed quasi-random arrangement. Vacancies and guest anions are on the lowest sites that a search of each stress-free phase found. The search for the tetragonal phase leans against forms in which Hf and Zr lose their eighth bond, so such a form can lie lower. The film is a bulk cell with no surfaces, whose plane is held at this strain from the same composition's stress-free polar phase (positive is tensile). It can stretch and shear out of that plane. The other phases are clamped to that plane, each in the lowest of the orientations that fit it best. One that wasn't found may last in an orientation that fits less well. Values in r²SCAN, PBEsol and LDA are each relaxed again in that functional, on its own lattice. Gaps are between the last filled and the first empty level on four k-points that include Γ, after a search for lower electronic states, and HSE06's are on the r²SCAN+rVV10 structures. Optical permittivities and Born charges are by perturbation theory, on k-points that our DFT code refines. The ions' harmonic response, the stiffness and the Berry phases are by finite differences on the k-point (¼, ¼, ¼).", "definitions": "Permittivities are relative and at fixed strain, stiffnesses are at fixed field, and piezoelectric constants are the proper ones. All are those of one domain, with no part from moving walls, hopping defects or a change of phase. Axes 1, 2 and 3 are x, y and z, which lie along or near each cell's a, b and c. In the polar phase a is the long axis, and c points along the polarisation as counted from the fluorite structure. The tetragonal phase has a cell like the fluorite's, and its fourfold axis is that of its largest shift, which is usually a. d33f is along the normal of the film, with the plane across it clamped. A mean is a third of the trace. Stiffnesses are the slopes of the stress in the strained state, and C13 is that of σ3. The effective polar frequency is that at which one vibration with all the Born charges' strength would give the ions' part of the permittivity. The shifts are means along axis 3, for a field or a strain along it, and linearity is tested only there. Coordinations are Hoppe's effective ones.", "known_errors": ["Mean errors of r²SCAN+rVV10 against measurements at room temperature, with marks that were set beforehand: monoclinic and polar fluorites' static permittivity, 17% on 4 values (mark 25%); bulk yttria-stabilised zirconia's static permittivity, 21% on 4 values (mark 20%) and 44% on 1 change with doping, which misses; doped tetragonal and cubic films' static permittivity, 41% on 6 values (mark 25%), which misses; yttria-stabilised zirconia's optical permittivity, 9% on 1 value (mark 10%).", "For HfO2 and its alloys alone, the sizes were off by these amounts: static permittivity −31 to +145% (8 values).", "For ZrO2 and its alloys alone, the sizes were off by these amounts: static permittivity −11 to +27% (6 values); optical permittivity +9% (1 value).", "Laboratories differ by up to about half on these permittivities. Stiffnesses, piezoelectric constants, strained films and uncompensated vacancies weren't checked against measurements.", "Against denser k-meshes, in one or two doped cells, the semilocal permittivities, stiffnesses and e33 moved by 0.2% at most, and the shears' e by under 2%, but the one k-point splits tetragonal HfO2's two equal principal values by up to 6%.", "In 16 polar cells VASP, along our DFT code's patterns of shifts, differed on average by 2.9% in the ions' part of ε33, 3.7% in e33 and 0.6% in C33.", "In 3 doped hafnias, the standard deviation between two or three quasi-random arrangements was 0 to 2% in the monoclinic phase's mean static permittivity, 1 to 5% in the polar one's, 18 to 39% in the tetragonal one's and 7 to 43% in e33.", "In 5 doped zirconias, the standard deviation between two or three quasi-random arrangements was 0 to 1% in the monoclinic phase's mean static permittivity, 1 to 10% in the polar one's, 2 to 7% in the tetragonal one's and 3 to 32% in e33."], "phases": {"polar orthorhombic (Pca2₁)": {"mean_static_permittivity": {"r²SCAN+rVV10": 20.7, "r²SCAN": 21.4, "PBEsol": 22.0, "LDA": 20.9}, "static_permittivity_normal_to_the_film": {"r²SCAN+rVV10": 21.6, "r²SCAN": 22.2, "PBEsol": 22.5, "LDA": 21.2}, "static_permittivity_11_22_33": {"r²SCAN+rVV10": [18.5, 22.1, 21.6], "r²SCAN": [18.9, 22.9, 22.2], "PBEsol": [19.7, 23.9, 22.5], "LDA": [18.7, 22.7, 21.2]}, "mean_optical_permittivity": {"r²SCAN+rVV10": 4.67, "r²SCAN": 4.65, "PBEsol": 5.07, "LDA": 5.1}, "e33_C_per_m2": {"r²SCAN+rVV10": -1.27, "r²SCAN": -1.15, "PBEsol": -1.21, "LDA": -1.34}, "e31_C_per_m2": {"r²SCAN+rVV10": -1.32, "r²SCAN": -1.57, "PBEsol": -1.3, "LDA": -1.03}, "e32_C_per_m2": {"r²SCAN+rVV10": -1.33, "r²SCAN": -1.33, "PBEsol": -1.28, "LDA": -1.26}, "e15_C_per_m2": {"r²SCAN+rVV10": -0.18, "r²SCAN": -0.24, "PBEsol": -0.18, "LDA": -0.11}, "e24_C_per_m2": {"r²SCAN+rVV10": 0.61, "r²SCAN": 0.6, "PBEsol": 0.65, "LDA": 0.68}, "d33f_pm_per_V": {"r²SCAN+rVV10": -3.2, "r²SCAN": -2.88, "PBEsol": -3.17, "LDA": -3.38}, "C11_C22_C33_GPa": {"r²SCAN+rVV10": [394, 402, 398], "r²SCAN": [372, 400, 400], "PBEsol": [375, 383, 381], "LDA": [412, 403, 396]}, "C23_C13_C12_GPa": {"r²SCAN+rVV10": [132, 120, 155], "r²SCAN": [131, 112, 145], "PBEsol": [129, 119, 150], "LDA": [139, 135, 169]}, "C44_C55_C66_GPa": {"r²SCAN+rVV10": [92, 89, 127], "r²SCAN": [90, 83, 123], "PBEsol": [85, 83, 120], "LDA": [90, 91, 129]}, "gap_eV": {"r²SCAN+rVV10": 3.81, "r²SCAN": 3.91, "PBEsol": 3.42, "LDA": 3.37, "HSE06": 4.96}, "lattice_constants_A": {"r²SCAN+rVV10": [5.238, 5.029, 5.067], "r²SCAN": [5.255, 5.041, 5.083], "PBEsol": [5.236, 5.028, 5.066], "LDA": [5.188, 4.987, 5.021]}, "what_explains_them_in_r²SCAN+rVV10": {"angles_deg": [89.7, 89.9, 90.0], "volume_per_cation_site_A3": 33.37, "density_g_per_cm3": 10.437, "by_element": {"Lu": {"coordination": 6.3, "bond_A": 2.214, "bader_charge_e": 2.21, "mean_born_charge_e": 3.84, "shift_against_O_pm_per_MV_per_cm": 0.83, "shift_against_O_pm_per_percent_of_strain": -1.43}, "Hf": {"coordination": 6.7, "bond_A": 2.129, "bader_charge_e": 2.73, "mean_born_charge_e": 5.17, "shift_against_O_pm_per_MV_per_cm": 0.69, "shift_against_O_pm_per_percent_of_strain": -0.95}, "O": {"coordination": 3.4, "bond_A": 2.132, "bader_charge_e": -1.37, "mean_born_charge_e": -2.58}}, "mean_stress_in_the_plane_GPa": 0.0, "anions'_mean_polar_shift_A": 0.273, "vacancies'_and_guest_anions'_sites": [{"what": "anion vacancy", "bonded_sites": ["Hf", "Hf", "Lu"], "nearest_dopant_A": 2.0}], "effective_polar_frequency_per_cm": 308, "ions'_part_of_the_permittivity_33": {"linear": 16.9, "between fields of ±1 MV/cm": 16.9}, "with_the_ions_clamped": {"e33_C_per_m2": 0.58, "C33_GPa": 446}, "ions'_part_of_e33_C_per_m2": {"linear": -1.86, "between strains of ±0.5%": -1.86}}}, "tetragonal (P4₂/nmc)": {"not_found": "It relaxed to a structure nearer to the polar phase. It ended 0.11 Å rms from the pure polar phase, with 0 atoms over 0.7 Å from its sites, and 7% of the way to another variant of it."}, "monoclinic (P2₁/c)": {"orientation": "It has its long axis (when stress-free) along the film's normal and its twofold axis in the film's plane.", "mean_static_permittivity": {"r²SCAN+rVV10": 17.0, "r²SCAN": 17.4, "PBEsol": 17.9, "LDA": 17.1}, "static_permittivity_normal_to_the_film": {"r²SCAN+rVV10": 14.5, "r²SCAN": 14.9, "PBEsol": 15.2, "LDA": 14.5}, "static_permittivity's_principal_values": {"r²SCAN+rVV10": [14.2, 18.1, 18.6], "r²SCAN": [14.5, 18.7, 18.9], "PBEsol": [14.9, 19.1, 19.7], "LDA": [14.2, 18.2, 18.9]}, "mean_optical_permittivity": {"r²SCAN+rVV10": 4.55, "r²SCAN": 4.51, "PBEsol": 4.91, "LDA": 4.94}, "gap_eV": {"r²SCAN+rVV10": 4.05, "r²SCAN": 4.14, "PBEsol": 3.64, "LDA": 3.57, "HSE06": 5.21}, "lattice_constants_A": {"r²SCAN+rVV10": [5.238, 5.029, 5.261], "r²SCAN": [5.255, 5.041, 5.291], "PBEsol": [5.236, 5.028, 5.273], "LDA": [5.188, 4.987, 5.226]}, "what_explains_them_in_r²SCAN+rVV10": {"angles_deg": [98.7, 90.0, 90.0], "volume_per_cation_site_A3": 34.25, "density_g_per_cm3": 10.169, "by_element": {"Lu": {"coordination": 6.3, "bond_A": 2.199, "bader_charge_e": 2.19, "mean_born_charge_e": 3.79, "shift_against_O_pm_per_MV_per_cm": 0.43}, "Hf": {"coordination": 6.7, "bond_A": 2.123, "bader_charge_e": 2.72, "mean_born_charge_e": 5.11, "shift_against_O_pm_per_MV_per_cm": 0.41}, "O": {"coordination": 3.4, "bond_A": 2.127, "bader_charge_e": -1.36, "mean_born_charge_e": -2.55}}, "mean_stress_in_the_plane_GPa": -0.9, "vacancies'_and_guest_anions'_sites": [{"what": "anion vacancy", "bonded_sites": ["Hf", "Hf", "Lu"], "nearest_dopant_A": 2.1}], "effective_polar_frequency_per_cm": 345, "ions'_part_of_the_permittivity_33": {"linear": 10.2, "between fields of ±1 MV/cm": 10.2}}}}, "r²SCAN+rVV10_structure_of_the_polar_phase": {"cell_A": [[10.477, 0.0, 0.0], [0.0, 10.058, 0.0], [0.02, 0.048, 10.134]], "fractional_positions": {"Lu": "0.9865 0.9945 0.9980; 0.7699 0.4802 0.7420", "Hf": "0.9839 0.9908 0.5018; 0.0167 0.7566 0.7512; 0.0184 0.7589 0.2501; 0.9832 0.4911 0.9993; 0.9842 0.4911 0.4973; 0.0169 0.2572 0.7508; 0.0175 0.2599 0.2495; 0.7664 0.9877 0.7478; 0.7684 0.9948 0.2539; 0.7407 0.7684 0.0183; 0.7350 0.7589 0.4986; 0.7665 0.4914 0.2503; 0.7344 0.2579 0.0016; 0.7336 0.2558 0.4977; 0.4837 0.9920 0.9970; 0.4827 0.9942 0.4967; 0.4989 0.7648 0.7412; 0.5148 0.7591 0.2490; 0.4862 0.4906 0.0028; 0.4862 0.4882 0.5029; 0.5168 0.2570 0.7512; 0.5160 0.2592 0.2496; 0.2605 0.9930 0.7498; 0.2660 0.9917 0.2481; 0.2332 0.7577 0.9999; 0.2314 0.7579 0.4984; 0.2677 0.4886 0.7506; 0.2678 0.4915 0.2515; 0.2327 0.2613 0.0034; 0.2332 0.2582 0.4997", "O": "0.8589 0.8477 0.8741; 0.8822 0.8510 0.6259; 0.8687 0.8556 0.3778; 0.8793 0.8525 0.1330; 0.9276 0.5943 0.8239; 0.8208 0.5904 0.5584; 0.9358 0.5881 0.3146; 0.8132 0.5890 0.0651; 0.8738 0.3441 0.8777; 0.8852 0.3500 0.6215; 0.8661 0.3554 0.3744; 0.8832 0.3587 0.1265; 0.9319 0.0851 0.8033; 0.8123 0.0837 0.5648; 0.9344 0.0914 0.3220; 0.8126 0.0936 0.0772; 0.6162 0.8619 0.8741; 0.6285 0.8922 0.6253; 0.6154 0.8930 0.3756; 0.6322 0.9014 0.1269; 0.5787 0.6496 0.5900; 0.6843 0.6624 0.3185; 0.5719 0.6593 0.0695; 0.6168 0.3932 0.8762; 0.6291 0.3842 0.6203; 0.6174 0.3960 0.3737; 0.6335 0.3938 0.1260; 0.6797 0.1506 0.8257; 0.5658 0.1562 0.5709; 0.6810 0.1605 0.3207; 0.5625 0.1614 0.0687; 0.3623 0.8565 0.8720; 0.3780 0.8577 0.6199; 0.3654 0.8547 0.3720; 0.3865 0.8555 0.1213; 0.4456 0.5913 0.8234; 0.3239 0.5946 0.5752; 0.4354 0.5917 0.3247; 0.3202 0.5913 0.0725; 0.3686 0.3555 0.8757; 0.3832 0.3542 0.6260; 0.3686 0.3560 0.3769; 0.3824 0.3553 0.1268; 0.4345 0.0843 0.8157; 0.3152 0.0902 0.5690; 0.4337 0.0899 0.3186; 0.3178 0.0883 0.0666; 0.1190 0.8883 0.8704; 0.1319 0.8942 0.6229; 0.1165 0.8952 0.3751; 0.1387 0.8893 0.1277; 0.1860 0.6557 0.8198; 0.0689 0.6578 0.5709; 0.1839 0.6586 0.3219; 0.0653 0.6611 0.0684; 0.1190 0.3959 0.8756; 0.1352 0.3950 0.6260; 0.1184 0.3944 0.3752; 0.1344 0.4015 0.1263; 0.1825 0.1594 0.8238; 0.0670 0.1602 0.5686; 0.1857 0.1608 0.3194; 0.0704 0.1695 0.0747"}}, "run_times": ["one phase's search with PET-MAD, and its r²SCAN+rVV10 relaxations in our DFT code, 6 runs (95 atoms): 421 to 2,477 s each on 8 vCPUs (AMD EPYC).", "one phase's r²SCAN+rVV10 relaxations in our DFT code as a clamped film, with starts and steps from PET-MAD, 3 runs (95 atoms): 444 to 1,203 s each on 8 vCPUs (Intel Xeon).", "r²SCAN+rVV10 relaxations and responses to fields and strains, for 2 phases, in our DFT code (95 atoms): 2,567 s on 16 vCPUs (AMD EPYC).", "the phases relaxed again in r²SCAN, in our DFT code, with steps from PET-MAD (95 atoms): 213 s on 8 vCPUs (Intel Xeon).", "r²SCAN relaxations and responses to fields and strains, for 2 phases, in our DFT code (95 atoms): 1,452 s on 16 vCPUs (AMD EPYC).", "the phases relaxed again in PBEsol, in our DFT code, with steps from PET-MAD (95 atoms): 137 s on 8 vCPUs (AMD EPYC).", "PBEsol relaxations and responses to fields and strains, for 2 phases, in our DFT code (95 atoms): 3,341 s on 16 vCPUs (Intel Xeon).", "the phases relaxed again in LDA, in our DFT code, with steps from PET-MAD (95 atoms): 186 s on 8 vCPUs (Intel Xeon).", "LDA relaxations and responses to fields and strains, for 2 phases, in our DFT code (95 atoms): 867 s on 16 vCPUs (AMD EPYC).", "HSE06 single points in our DFT code, with a search for lower electronic states (95 atoms): 23 s on one H100."]}